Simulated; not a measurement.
{"formula": "V2MoO8", "space_group": "C2/m", "property": "effective masses", "method": {"name": "r²SCAN without spin–orbit coupling or phonons, as the bare bands' conductivity masses, averaged over each edge's carriers at 300 K", "program": "The DFT code and BoltzTraP2 26.3.1"}, "notes": ["A carrier's mass is the harmonic mean over directions.", "The distance to the next band is the least at one k-point, among the states within 0.1 eV of the edge.", "Values are capped at 50 mₑ. A heavier mass is only rough, and the interpolation's noise can make it far too light.", "Coordinates of k are in the reciprocal axes of the conventional cell.", "The remaining notes are on the crystal's structure and ground state.", "A real form can lie above another if it is made at high pressure or temperature. DFT can also misrank two forms, as r²SCAN puts rutile above anatase, and hcp Co above bcc."], "caution": "Some of these results are doubtful; see the notes after them.", "structure": {"cell": {"a": 19.188, "b": 3.71, "c": 3.857, "beta": 90.21}, "sites": [["V", "4i", 0.1896, 0, 0.091], ["Mo", "2a", 0, 0, 0], ["O", "2b", 0, 0.5, 0], ["O", "2c", 0, 0, 0.5], ["O", "4i", 0.0987, 0, 0.0045], ["O", "4i", 0.189, 0, 0.5026], ["O", "4i", 0.2913, 0, 0.9935]], "relaxed_in": "r²SCAN", "starting_structure": "a calculated one from the Materials Project"}, "values": {"electron_mass_mₑ": 0.23, "electron_masses_by_direction_mₑ": {"along c": 0.14, "along b": 0.16, "along a": "over 50"}, "electron_density_of_states_mass_mₑ": 0.76, "effective_density_of_conduction_states_at_300_K_per_cm3": 1.7e+19, "conduction_bottom_at": "zone-boundary point k = (1, 0, 0)", "distance_to_the_next_conduction_band_eV": 0.66, "hole_mass_mₑ": 2.6, "hole_masses_by_direction_mₑ": {"along c": 1.0, "along b": 6.1, "along a": "over 50"}, "hole_density_of_states_mass_mₑ": 4.4, "effective_density_of_valence_states_at_300_K_per_cm3": 2.3e+20, "valence_top_at": "zone-boundary point k = (0.5, 0.5, −0.5)", "distance_to_the_next_valence_band_eV": 0.08}, "ground_state": {"method": "r²SCAN", "program": "dft", "energy_above_hull_meV_per_atom": 72, "magnetic_order": "none"}, "notes_on_the_results": {"notes": ["Electrons, whose edge lies at the zone-boundary point k = (1, 0, 0): 0.14 mₑ along c, 0.16 along b and over 100000 along a, with a harmonic mean of 0.23. Their density-of-states mass, with all bands and valleys, is 0.76 mₑ. At the edge's own wavevector, the next band lies 0.76 eV higher. Among the states within 0.1 eV of the edge, that vertical distance falls to about 0.66 eV.", "Holes, whose edge lies at the zone-boundary point k = (0.5, 0.5, −0.5): 1.01 mₑ along c, 6.10 along b and 60 along a, with a harmonic mean of 2.56. Their density-of-states mass, with all bands and valleys, is 4.44 mₑ. At the edge's own wavevector, the next band lies 0.09 eV lower. Among the states within 0.1 eV of the edge, that vertical distance falls to about 0.08 eV.", "The gap of these bands, 0.11 eV, is well under HSE06's with spin–orbit coupling, 0.83, so a light band's mass is probably too light.", "The remaining notes are on the crystal's structure and ground state.", "Another structure of this formula, one from the Materials Project in space group Cm, lies 48 meV per atom below the crystal.", "In r²SCAN, a gap as narrow as this crystal's is often half the real one, or less."], "on_the_method": {"known_error": "These bands' gap is far from HSE06's, which our tests don't cover, and a light band's mass can then be off by a factor of two or more."}}, "run_times": {"this_property": ["r²SCAN single point with band energies, 5 runs (11 atoms, 160 k-points): from 7 s (bands at 121 k-points) to 15 s (bands at 320 k-points) on 16 vCPUs, summing to 55 s.", "r²SCAN single point with band energies (11 atoms, 160 k-points, bands at 1 k-point): 9 s on 4 vCPUs (Intel Xeon).", "BoltzTraP2, band interpolation and Boltzmann transport (11 atoms, 5 bands, 632 irreducible k-points): 9 s on 4 vCPUs (AMD EPYC).", "Together these used 16 vCPU-minutes."]}}